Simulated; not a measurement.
{"formula": "Zr2Ga", "space_group": "I4/mcm", "property": "relaxed structure and ground state", "method": {"name": "vdW-DF-cx", "program": "VASP 6.6.1", "in_general": "The crystal is relaxed with density functional theory in VASP, a plane-wave PAW code, using vdW-DF-cx, a nonlocal van der Waals functional, with spin. DFT starts from a learned potential's guess (PET-MAD or PET-OMat) where that lies near the starting structure, and from the starting structure too where the guess goes far. A few collinear magnetic orders are tried wherever a moment survives, and the relaxation keeps the starting symmetry unless such an order lowers it. All this is at 0 K, for perfectly ordered crystals, without zero-point energy, spin–orbit coupling or a Hubbard U. VASP gives the energies, forces and stresses, and our own optimiser moves the atoms and the cell, with the stress corrected for the finite cutoff."}, "structure": {"cell": {"a": 6.641, "c": 5.391}, "sites": [["Zr", "8h", 0.153, 0.653, 0], ["Ga", "4a", 0, 0, 0.25]], "relaxed_in": "vdW-DF-cx", "starting_structure": "a measured one from the Crystallography Open Database", "before_relaxation": {"space_group": "I4/mcm", "cell": {"a": 6.708, "c": 5.437}, "sites": [["Zr", "8h", 0.1543, 0.6543, 0], ["Ga", "4a", 0, 0, 0.25]]}}, "values": {"volume_Å3_per_atom": 19.81, "density_g_per_cm3": 7.05, "formation_energy_eV_per_atom": -0.504, "band_gap_eV": 0.0, "magnetic_order": "none"}, "measured": ["Measured at an unlisted temperature: a = 6.708 Å and c = 5.437 Å (Havinga et al., Journal of the Less-Common Metals 27, 169, 1972; COD 1524521). The relaxed volume is 2.8% smaller. In the measured cell, the relaxed fractional coordinates put every atom within 0.02 Å of its measured place."], "notes_on_the_results": {"notes": ["Relaxed Zr₂Ga: space group I4/mcm, 6 atoms in the primitive cell, 19.81 Å³ per atom, 7.05 g/cm³", "Neighbours: Zr has 4 Ga at 2.86 Å and 11 Zr (1 at 2.87 and 10 at 3.25 to 3.56 Å). Ga has 2 Ga at 2.70 Å and 8 Zr at 2.86 Å.", "Formation energy: −0.504 eV per atom, from hcp Zr (space group P6_3/mmc) and α-Ga (space group Cmce).", "Magnetism: no moments. No lower state came from starting with parallel spins.", "Band gap (vdW-DF-cx): none, so it is a metal. The density of states at the Fermi level, averaged over about 0.1 eV, is 0.95 per eV per atom."]}, "run_times": {"this_calculation": ["VASP, vdW-DF-cx single point, 4 runs (6 atoms): from 32 s (45 k-points, spin-polarised, light settings) to 59 s (192 k-points, spin-polarised, light settings) on 16 vCPUs (AMD EPYC), summing to 3.0 min.", "The learned potential PET-OMat, finite-difference Hessian to precondition DFT's relaxation (6 atoms): 11 s on 4 vCPUs (AMD EPYC).", "VASP, vdW-DF-cx relaxation (6 atoms, 192 k-points, 5 steps): 2.2 min on 16 vCPUs (Intel Xeon).", "VASP, vdW-DF-cx single point with band energies (6 atoms, 360 k-points, bands at 94 k-points): 1.9 min on 16 vCPUs (AMD EPYC).", "Together these used 1.9 vCPU-hours."]}}